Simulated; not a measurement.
{"compound": "Ga2(mmp)2Cl4", "formula": "C10H22Cl4Ga2O4", "g_per_mol": 487.5, "ligands_with_charges_guessed_from_their_bond_lengths": {"mmp": "COCC(C)(C)[O-], bound by 2 O to 2 metal atoms", "Cl": "[Cl-], bound by 1 Cl"}, "crystal": "The start is a measured structure (at 150 K, Basharat et al., 2008, doi:10.1039/b801579a; COD 7051962). As it's used here, it's in P2_1/c and is made of molecules, with 2 C10H22Cl4Ga2O4 in a primitive cell.", "method": "Plane-wave PAW DFT in VASP 6.6.1, at 520 eV, without spin–orbit coupling. rev-vdW-DF2 relaxed the crystal, with its cell and in its starting symmetry unless a mode at Γ proved clearly unstable, and the free molecule. r²SCAN-D4, r²SCAN+rVV10 and, in all but the dearest crystals, PBE0-D4 are single points on those structures. The compound is taken to stay this crystal and to evaporate whole: melting, other crystal forms, the loss of a ligand and decomposition weren't calculated, so a value doesn't show that it can be sublimed. Each molecule is in a cube that keeps it over 9 Å from its images, with a dipole correction. The crystal's k-mesh is 2×2×2 for its energies, in a primitive cell of 8.4×8.6×13.8 Å. PBE0's exact exchange is cut off at 7 Å in both phases. No other size of molecule was tried in the vapour. Every method shares rev-vdW-DF2's harmonic vibrations. The crystal has no thermal expansion or disorder, which overstates the entropy of sublimation and the pressure. The gas is ideal, with one conformer and any mirror image. Above its melting point the real pressure is the liquid's, which is lower. The vibrations come from finite differences, of 0.015 Å in the gas and 0.015 Å in the crystal, in a cell of 252 atoms at one k-point, with Phonopy and no dipole–dipole correction. Imaginary modes count as real, and none as under 8 cm⁻¹. By our own approximation, each group that can turn has a weak further spring, so that its entropy tends to a free rotor's and doesn't grow without limit.", "known_errors": ["In a check against measurements, rev-vdW-DF2 met our marks for enthalpies and temperatures, but missed our mark for changes between like compounds. They're mostly halides, carbonyls, cyclopentadienyls and β-diketonates, with no amide or alkoxide. Some vibrations, single points and gases' shapes were redone after its first scores.", "On 69 measured crystals the enthalpy's mean error was 13% in rev-vdW-DF2, 13% in r²SCAN-D4, 19% in r²SCAN+rVV10 and 11% in PBE0-D4, with biases of +8%, +3%, +17% and +3%. Part of that is the measurements', as two of one compound differ by 13% on average, in the 39 that have several. In rev-vdW-DF2 the change between 92 like pairs was off by 14 kJ/mol (81% of its mean size), with the right sign in 40 of the 53 changes of 10 kJ/mol or more.", "On 29, the kelvins at which a measured pressure is reached were off by 8%, 12%, 8% and 12%, in that order of methods, and the pressures by a mean 1.0, 1.6, 1.0 and 1.7 powers of ten. For the 16 metal-organics, hypothetical packings included, log10 of the calculated pressure over the measured one averaged +1.2, +1.9, +0.1 and +2.4, and 9 M(acac)3's entropies of sublimation were 12 to 20% too high, which r²SCAN+rVV10's high enthalpies offset.", "Hypothetical packings were off by 24% in 25 enthalpies and 15% in 6 temperatures, in rev-vdW-DF2. The worst temperature, ZrBr4's, was off by -44%.", "A second DFT program, our DFT code, repeated 44 early crystals' static energies on the same structures. It differed by a mean 1.5% in r²SCAN+rVV10, but was always lower in rev-vdW-DF2: by 4 to 7% for compounds with carbon, and by up to 18% for halides.", "In small crystals, 680 eV (six tested) or finer grids (five) moved the static energies by 0.6% at most. Another 3 Å on the least vacuum and the mesh's least repeat (eleven) moved them by up to 0.3%, or 2% in SbI3. A larger cell for the vibrations moved six crystals' entropies by up to 1.6%, and their lowest optical modes by up to 7%, but in 39 whose first cell had forces of over 0.04 eV/Å it moved the entropy by up to 6%, and in 17 of those a low mode by 10 to 58%. ", "For a random 30 early molecules of over 35 atoms, a longer search of the gas's shapes, from another seed, gained at most 0.6 kJ/mol (0.3% of the static energy). "], "spin": {"net_unpaired_electrons": "0", "about": "No other spin of the crystal's own molecule was calculated. The monomer's spin was chosen separately."}, "sublimation": [{"change": "Ga2(mmp)2Cl4, crystal → Ga2(mmp)2Cl4, gas", "static_energy_kJ_per_mol": {"rev-vdW-DF2": 144.0, "r²SCAN-D4": 134.9, "r²SCAN+rVV10": 150.8, "PBE0-D4": 134.4, "range": "16.4 kJ/mol, 12% of their mean size"}, "enthalpy_at_298_K_kJ_per_mol": {"rev-vdW-DF2": 139.0, "r²SCAN-D4": 129.8, "r²SCAN+rVV10": 145.7, "PBE0-D4": 129.3, "range": "16.4 kJ/mol, 12% of their mean size"}, "entropy_at_298_K_and_1_bar_J_per_mol_K": 244, "zero_point_change_kJ_per_mol": -4.0}, {"change": "1/2 Ga2(mmp)2Cl4, crystal → GaC5Cl2H11O2 (the monomer), gas", "static_energy_kJ_per_mol": {"rev-vdW-DF2": 147.8, "r²SCAN-D4": 152.0, "r²SCAN+rVV10": 162.8, "PBE0-D4": 152.1, "range": "15.0 kJ/mol, 10% of their mean size"}, "enthalpy_at_298_K_kJ_per_mol": {"rev-vdW-DF2": 142.0, "r²SCAN-D4": 146.1, "r²SCAN+rVV10": 156.9, "PBE0-D4": 146.3, "range": "14.9 kJ/mol, 10% of their mean size"}, "entropy_at_298_K_and_1_bar_J_per_mol_K": 226, "zero_point_change_kJ_per_mol": -4.8}], "vapour_pressure_over_the_crystal": {"°C": [25, 150, 200, 250], "log10_Pa": {"r²SCAN-D4": [-5.0, 1.7, 3.4, 4.7], "r²SCAN+rVV10": [-7.8, -0.3, 1.6, 3.1], "PBE0-D4": [-4.9, 1.8, 3.4, 4.7]}, "K_at_which_it_is_133_Pa_(1_Torr)": {"rev-vdW-DF2": 466, "r²SCAN-D4": 435, "r²SCAN+rVV10": 489, "PBE0-D4": 433, "range": "56 K, 12% of their mean size"}, "share_of_the_molecules_there": {"Ga2(mmp)2Cl4": {"rev-vdW-DF2": 0.95, "r²SCAN-D4": 1.0, "r²SCAN+rVV10": 0.99, "PBE0-D4": 1.0}, "GaC5Cl2H11O2 (the monomer)": {"rev-vdW-DF2": 0.05, "r²SCAN-D4": 0.0013, "r²SCAN+rVV10": 0.0073, "PBE0-D4": 0.001}}}, "parts_of_the_first_static_energy_kJ_per_mol": {"parting_the_rigid_molecules_in_rev-vdW-DF2": 147.1, "their_relaxing_in_the_gas_in_rev-vdW-DF2": -3.1, "the_D4_term_of_r²SCAN-D4": 76.3, "the_D4_term_of_PBE0-D4": 127.6}, "in_rev-vdW-DF2": {"mean_bonds_Å": {"measured": {"Ga–Cl": 2.166, "Ga–O": 2.008}, "relaxed_crystal": {"Ga–Cl": 2.19, "Ga–O": 2.037}, "gas": {"Ga–Cl": 2.175, "Ga–O": 2.056}}, "crystal": {"density_g_per_cm3": 1.797, "short_contacts_between_molecules_Å": {"Cl···H": 2.76, "H···H": 2.23, "C···H": 2.85}, "lowest_optical_modes_at_Γ_cm-1": "32 38 43 43 45 52 60 64 66 67 70 73", "space_group": "P2_1/c", "hall_symbol": "-P 2ybc", "cell_Å_and_degrees": [8.394, 13.757, 9.205, 90.0, 122.041, 90.0], "fractional_sites": "Ga 0.8826 0.9300 0.0368; Cl 0.6212 0.8749 0.8138; Cl 0.8783 0.9565 0.2687; O 0.9966 0.7830 0.1253; O 0.1121 0.9348 0.0409; C 0.8748 0.7008 0.0937; C 0.3634 0.8780 0.3228; C 0.3813 0.8563 0.0597; C 0.1387 0.7652 0.0849; C 0.2532 0.8590 0.1298; H 0.7972 0.6810 0.9571; H 0.7773 0.7232 0.1327; H 0.9602 0.6388 0.1717; H 0.4437 0.9460 0.3520; H 0.4622 0.8178 0.3898; H 0.2690 0.8838 0.3716; H 0.2998 0.8472 0.9197; H 0.4812 0.7955 0.1181; H 0.4633 0.9239 0.0914; H 0.0704 0.7475 0.9473; H 0.2272 0.7033 0.1617"}, "gas": {"Ga2(mmp)2Cl4": {"search": "The learned potential OrbMol-v2 relaxed 16 shaken starts, with any groups turned, and no other isomer tried. DFT relaxed the shape that it has in the crystal's start, and the potential's lowest. The first ended lower, by 0.4 kJ/mol.", "ligand_atoms_at_bonding_distance": "Ga has 2 Cl and 3 O (×2)", "dipole_D": 0.0, "symmetry_within_0.3_Å": {"symmetry_number": 1}, "lowest_modes_cm-1": "25 35 39 64 83 85 99 104 106 113 121 125", "structure_Å": "Ga 0.827 -1.138 0.614; Ga -0.827 1.138 -0.614; Cl 2.323 -0.540 2.085; Cl 1.214 -2.901 -0.587; Cl -2.323 0.540 -2.085; Cl -1.214 2.901 0.587; O -0.235 -2.415 2.141; O 0.235 2.415 -2.141; O -0.914 -0.353 0.714; O 0.914 0.353 -0.714; C 0.482 -3.141 3.152; C -0.482 3.141 -3.152; C -2.626 -2.077 0.501; C -3.028 0.023 1.852; C 2.626 2.077 -0.501; C 3.028 -0.023 -1.852; C -1.348 -1.654 2.635; C 1.348 1.654 -2.635; C -2.006 -1.016 1.410; C 2.006 1.016 -1.410; H 0.882 -2.453 3.914; H 1.306 -3.654 2.644; H -0.194 -3.877 3.616; H -0.882 2.453 -3.914; H -1.306 3.654 -2.644; H 0.194 3.877 -3.616; H -3.035 -1.602 -0.400; H -3.442 -2.597 1.027; H -1.874 -2.820 0.197; H -2.554 0.815 2.449; H -3.817 -0.458 2.450; H -3.503 0.486 0.975; H 3.035 1.602 0.400; H 3.442 2.597 -1.027; H 1.874 2.820 -0.197; H 2.554 -0.815 -2.449; H 3.817 0.458 -2.450; H 3.503 -0.486 -0.975; H -0.985 -0.878 3.335; H -2.052 -2.327 3.156; H 0.985 0.878 -3.335; H 2.052 2.327 -3.156"}, "GaC5Cl2H11O2 (the monomer)": {"search": "The learned potential OrbMol-v2 relaxed 24 shaken starts, with its groups turned and its ligands swung about the metal. DFT relaxed the shape that it has in the crystal's start, and the potential's lowest. They ended within 0.3 kJ/mol.", "net_unpaired_electrons": 0, "ligand_atoms_at_bonding_distance": "Ga has 2 Cl and 2 O", "dipole_D": 5.93, "symmetry_within_0.3_Å": {"symmetry_number": 1, "is_chiral": true}, "lowest_modes_cm-1": "44 66 108 109 115 149 164 192 210 236 260 263", "structure_Å": "Ga 0.193 0.182 0.612; Cl -0.046 -1.236 2.219; Cl 1.995 1.354 0.676; O -1.329 0.803 -0.164; O 0.415 -0.994 -1.085; C 1.019 -2.305 -1.032; C -0.631 1.478 -2.400; C -2.907 0.491 -1.932; C -0.883 -0.951 -1.747; C -1.427 0.473 -1.558; H 0.370 -3.002 -0.480; H 1.976 -2.189 -0.510; H 1.188 -2.660 -2.059; H -0.997 2.492 -2.187; H -0.750 1.280 -3.477; H 0.442 1.443 -2.155; H -3.473 -0.194 -1.284; H -3.058 0.202 -2.984; H -3.303 1.506 -1.790; H -1.546 -1.690 -1.263; H -0.733 -1.209 -2.808"}}}, "run_times": ["r²SCAN single point on a molecule, to choose its spin, in VASP, 2 runs (21 to 42 atoms): 48 to 89 s each on 16 vCPUs (AMD EPYC).", "rev-vdW-DF2 relaxation of a crystal and its cell in VASP (84 atoms): 595 s on 16 vCPUs (AMD EPYC).", "rev-vdW-DF2 force constants of a crystal by finite differences in VASP, 7 runs (252 atoms): 2,376 to 5,305 s each on 32 vCPUs (AMD EPYC, Intel Xeon).", "phonons and free energies from the force constants, in Phonopy (84 atoms): 3 s on 4 vCPUs (AMD EPYC).", "single points on a crystal, up to r²SCAN+rVV10, in VASP (84 atoms): 462 s on 16 vCPUs (AMD EPYC).", "single points on a crystal, up to PBE0, in VASP (84 atoms): 1,992 s on 16 vCPUs (AMD EPYC).", "rev-vdW-DF2 single point on a molecule in its crystal's shape, in VASP (42 atoms): 120 s on 16 vCPUs (AMD EPYC).", "a search of a molecule's shapes, with the learned potential OrbMol-v2, 3 runs (21 to 42 atoms): 35 to 73 s each on 8 vCPUs (AMD EPYC, Intel Xeon).", "rev-vdW-DF2 relaxation of a molecule in VASP, 4 runs (21 to 42 atoms): 212 to 1,259 s each on 16 vCPUs (AMD EPYC, Intel Xeon).", "rev-vdW-DF2 force constants of a molecule by finite differences in VASP, 5 runs (21 to 42 atoms): 1,525 to 2,070 s each on 16 vCPUs (AMD EPYC, Intel Xeon).", "single points on a molecule, up to r²SCAN+rVV10, in VASP, 2 runs (21 to 42 atoms): 221 to 462 s each on 16 vCPUs (AMD EPYC).", "single points on a molecule, up to PBE0, in VASP, 2 runs (21 to 42 atoms): 121 to 508 s each on 16 vCPUs (AMD EPYC)."]}